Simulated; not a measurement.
{"material": "W(110) on Li₃PO₄(110) (lithiophosphate structure)", "family": "metal films on oxides and halides", "design": {"metal": "W(110)", "substrate": "Li3PO4(110)"}, "interface": "W(110) on Li₃PO₄(110) (lithiophosphate structure)", "metal_structure": "bcc", "model": "A clean film on a clean face, at 0 K. It is strained to a common cell with at least six of its atoms to a layer, and never to a smaller one or a multiple of that, even where the two lattices match, so it usually meets the face at many different sites. The work of adhesion is the work to part them, or twice the metal's surface energy if that is less. The contact angle follows from it by the Young–Dupré equation.", "method": "r²SCAN+rVV10 with PAW at 450 eV, in the DFT code. The learned potential PET-MAD searched for the face's reconstruction and the film's placing, and DFT relaxed the lowest that it found, with the ceramic's lower half held and the film's outer layers rigid. There is no dipole correction. Each material's crystal and surface energy, and an insulator's band edges, were calculated once beforehand, and aren't among this design's timed runs.", "check_against_measurements": {"summary": "The work of adhesion was compared with published wetting, mostly read at second hand (Harding 1970, Ogino 1973, Li 1992, Gladkikh 2015, and others). Nearly all is of liquid drops, whose works were divided by 0.78, the median ratio of the liquids' measured tensions to the calculated surface energies. On 46 pairs, changes were 0.73 J/m² off, against 0.84 for predicting none, but changes of substrate alone were no better than predicting none, and Fe, Co and Ni on silica came out about 1 J/m² too low. So the least change is supported only for a change of metal. A single contact angle, fitted to all pairs, does better, at 0.60. Pairs that reacted in the laboratory were left out, though some are allowed here, such as Ti on MgO. The angle was not scored, and the height and the barrier are unchecked. Three pairs that were found later, on Y₂O₃ and BaTiO₃, were missed by 0.4 to 0.6 J/m², and leave those figures nearly as they are. Only 16 of the listed crystals were compared, so the rest are unchecked, as are films of Sb, Bi and compounds.", "properties": {"work of adhesion": {"bar": "missed, with an error in a change of 0.73 J/m² where at most 0.45 was allowed, and 73% of signs right where 80% were needed", "least_change_taken_as_resolved": "0.8 J/m²"}}, "failed": {"a work of adhesion's change between two substrates": "an error in a change of 0.68 J/m², against a bar of 0.45 and 0.60 for predicting no change"}}, "work_of_adhesion_J_per_m2": 0.59, "work_to_part_J_per_m2": 0.59, "work_to_part_before_sides_relax_J_per_m2": 0.88, "work_to_part_by_PET_MAD_J_per_m2": 0.2, "given_back_as_sides_relax_J_per_m2": {"film": 0.15, "ceramic": 0.14}, "contact_angle_degrees": 148, "metal_surface_energy_J_per_m2": 3.91, "ceramic_surface_energy_mean_of_both_faces_J_per_m2": 0.68, "first_layer_above_highest_ceramic_atom_angstrom": 2.37, "first_layer_to_nearest_ceramic_atom": {"W–Li": {"least_angstrom": 2.74, "mean_angstrom": 3.17, "film_atoms": 11, "film_atoms_near_the_least": 5, "near_means_within_angstrom": 0.35}, "W–O": {"least_angstrom": 2.24, "mean_angstrom": 3.23, "film_atoms": 11, "film_atoms_near_the_least": 2, "near_means_within_angstrom": 0.35}, "W–P": {"least_angstrom": 3.41, "mean_angstrom": 4.21, "film_atoms": 11, "film_atoms_near_the_least": 2, "near_means_within_angstrom": 0.35}}, "in_the_top_angstrom_of_a_cell_of_the_bare_face": "3 Li and 3 O", "area_angstrom2": 76.8, "film_principal_strains": [0.0336, -0.0439], "angle_as_laid_between_film_shortest_in_plane_bond_and_face_shortest_repeat_degrees": 15.4, "k_mesh": [3, 3, 1], "electron_barrier_with_HSE06_edges_eV": 4.31, "ceramic_HSE06_gap_on_its_mesh_eV": 8.09, "barrier_range_over_the_middle_atoms_eV": 0.39, "barrier_definition": "The bulk's HSE06 conduction edge, lined up on the electrostatic potential at the slab's middle atoms, less the slab's r²SCAN+rVV10 Fermi level. The range is the span of those atoms' line-ups. That span is between single sites of a thin, relaxed slab, and isn't the mean's error. In 173 test designs the innermost atoms alone moved the mean by at most about 0.25 eV.", "bulk_HSE06_and_r2SCAN_edges_seconds_on_16_CPUs": 37, "crystals": ["Li₃PO₄ is indexed in Pmn21, with a = 6.056 Å, b = 5.193 Å, c = 4.814 Å, as DFT relaxed it. It started from the Crystallography Open Database's entry 9012500, which PET-MAD relaxed first."], "structure_relaxed_by_PET_MAD": {"cell_angstrom": [[-7.978, 0.0, 0.0], [0.0, -9.628, 0.0], [0.0, 0.0, 30.922]], "elements": ["Li", "Li", "O", "O", "Li", "Li", "O", "O", "Li", "Li", "O", "O", "P", "P", "O", "O", "O", "O", "P", "P", "O", "O", "Li", "Li", "O", "O", "Li", "Li", "O", "O", "Li", "Li", "Li", "Li", "O", "O", "Li", "Li", "O", "O", "Li", "Li", "O", "O", "P", "P", "O", "O", "O", "O", "P", "P", "O", "O", "Li", "Li", "O", "O", "Li", "Li", "O", "O", "Li", "Li", "Li", "Li", "O", "O", "Li", "Li", "O", "O", "Li", "Li", "O", "O", "P", "P", "O", "O", "O", "O", "P", "P", "O", "O", "Li", "Li", "O", "O", "Li", "Li", "O", "O", "Li", "Li", "W", "W", "W", "W", "W", "W", "W", "W", "W", "W", "W", "W", "W", "W", "W", "W", "W", "W", "W", "W", "W", "W", "W", "W", "W", "W", "W", "W", "W", "W", "W", "W", "W", "W", "W", "W", "W", "W", "W", "W", "W", "W", "W", "W"], "positions_angstrom": [[-0.429, -2.452, 5.5], [-0.429, -7.266, 5.5], [-0.697, -4.318, 5.542], [-0.697, -9.132, 5.542], [-6.888, -0.051, 5.764], [-6.888, -4.865, 5.764], [-6.638, -1.911, 5.896], [-6.638, -6.725, 5.896], [-3.347, -2.441, 6.387], [-3.347, -7.255, 6.387], [-3.081, -4.286, 6.429], [-3.081, -9.1, 6.429], [-1.663, -0.01, 6.629], [-1.663, -4.824, 6.629], [-1.699, -1.566, 6.589], [-1.699, -6.38, 6.589], [-6.134, -3.981, 7.226], [-6.134, -8.795, 7.226], [-6.155, -2.438, 7.259], [-6.155, -7.252, 7.259], [-4.726, -1.925, 7.559], [-4.726, -6.739, 7.559], [-4.468, -9.62, 7.633], [-4.468, -4.806, 7.633], [-1.143, -4.382, 8.03], [-1.143, -9.196, 8.03], [-1.027, -2.399, 8.252], [-1.027, -7.213, 8.252], [-7.118, -1.965, 8.376], [-7.118, -6.779, 8.376], [-7.283, -9.622, 8.583], [-7.283, -4.808, 8.583], [-3.927, -2.409, 9.32], [-3.927, -7.223, 9.32], [-4.097, -4.366, 9.508], [-4.097, -9.18, 9.508], [-2.206, -0.006, 9.596], [-2.206, -4.82, 9.596], [-2.061, -1.944, 9.834], [-2.061, -6.758, 9.834], [-6.733, -2.415, 10.225], [-6.733, -7.229, 10.225], [-6.485, -4.346, 10.342], [-6.485, -9.16, 10.342], [-5.052, -0.046, 10.616], [-5.052, -4.86, 10.616], [-5.071, -1.589, 10.638], [-5.071, -6.403, 10.638], [-1.573, -3.996, 11.198], [-1.55, -8.813, 11.187], [-1.584, -2.455, 11.214], [-1.57, -7.272, 11.206], [-0.147, -1.951, 11.49], [-0.141, -6.751, 11.493], [-7.874, -0.029, 11.558], [-7.881, -4.817, 11.589], [-4.574, -4.353, 12.006], [-4.56, -9.167, 11.997], [-4.416, -2.413, 12.236], [-4.405, -7.232, 12.214], [-2.534, -1.954, 12.332], [-2.521, -6.789, 12.326], [-2.689, 0.016, 12.533], [-2.708, -4.837, 12.512], [-7.328, -2.412, 13.226], [-7.301, -7.226, 13.22], [-7.495, -4.361, 13.448], [-7.454, -9.211, 13.376], [-5.56, -9.65, 13.534], [-5.605, -4.814, 13.554], [-5.495, -1.966, 13.881], [-5.49, -6.784, 13.843], [-2.169, -2.408, 14.204], [-2.039, -7.229, 14.16], [-1.918, -4.354, 14.27], [-1.834, -9.147, 14.332], [-0.396, -0.046, 14.528], [-0.481, -4.83, 14.564], [-0.474, -1.586, 14.567], [-0.412, -6.373, 14.64], [-5.011, -4.011, 15.257], [-4.728, -8.834, 15.091], [-4.999, -2.469, 15.253], [-4.778, -7.294, 15.115], [-3.583, -1.971, 15.532], [-3.414, -6.662, 15.264], [-3.118, -0.102, 15.669], [-3.257, -4.791, 15.586], [-7.987, -4.258, 15.919], [-7.76, -9.151, 15.842], [-7.857, -2.386, 16.114], [-7.678, -7.332, 16.101], [-6.003, -1.916, 16.348], [-5.654, -6.877, 16.366], [-6.002, 0.022, 16.274], [-6.272, -4.994, 16.244], [-2.14, -7.964, 18.761], [-4.22, -9.676, 18.776], [-2.83, -5.367, 18.78], [-5.084, -7.084, 18.475], [-7.248, -8.858, 18.759], [-1.34, -10.627, 18.76], [-3.491, -2.743, 18.747], [-5.672, -4.461, 18.869], [0.042, -6.22, 18.841], [-6.347, -1.874, 18.535], [-0.601, -3.586, 18.698], [-0.643, -8.42, 20.947], [-2.815, -10.161, 20.941], [-1.368, -5.783, 20.958], [-3.549, -7.539, 20.932], [-5.724, -9.284, 20.897], [0.09, -1.415, 20.923], [-2.082, -3.158, 20.924], [-4.264, -4.925, 20.961], [-6.432, -6.673, 20.924], [-4.988, -2.268, 20.918], [-7.168, -4.004, 20.943], [-2.091, -7.973, 23.186], [-4.267, -9.723, 23.186], [-2.817, -5.347, 23.186], [-4.992, -7.098, 23.186], [-7.168, -8.848, 23.186], [-1.366, -10.599, 23.186], [-3.542, -2.721, 23.186], [-5.718, -4.472, 23.186], [0.084, -6.222, 23.186], [-6.443, -1.846, 23.186], [-0.641, -3.596, 23.186], [-0.641, -8.41, 25.422], [-2.817, -10.161, 25.422], [-1.366, -5.785, 25.422], [-3.542, -7.535, 25.422], [-5.718, -9.286, 25.422], [0.084, -1.408, 25.422], [-2.091, -3.159, 25.422], [-4.267, -4.909, 25.422], [-6.443, -6.66, 25.422], [-4.992, -2.284, 25.422], [-7.168, -4.034, 25.422]]}, "structure_relaxed_by_DFT": {"cell_angstrom": [[-7.978, 0.0, 0.0], [0.0, -9.628, 0.0], [0.0, 0.0, 30.922]], "elements": ["Li", "Li", "O", "O", "Li", "Li", "O", "O", "Li", "Li", "O", "O", "P", "P", "O", "O", "O", "O", "P", "P", "O", "O", "Li", "Li", "O", "O", "Li", "Li", "O", "O", "Li", "Li", "Li", "Li", "O", "O", "Li", "Li", "O", "O", "Li", "Li", "O", "O", "P", "P", "O", "O", "O", "O", "P", "P", "O", "O", "Li", "Li", "O", "O", "Li", "Li", "O", "O", "Li", "Li", "Li", "Li", "O", "O", "Li", "Li", "O", "O", "Li", "Li", "O", "O", "P", "P", "O", "O", "O", "O", "P", "P", "O", "O", "Li", "Li", "O", "O", "Li", "Li", "O", "O", "Li", "Li", "W", "W", "W", "W", "W", "W", "W", "W", "W", "W", "W", "W", "W", "W", "W", "W", "W", "W", "W", "W", "W", "W", "W", "W", "W", "W", "W", "W", "W", "W", "W", "W", "W", "W", "W", "W", "W", "W", "W", "W", "W", "W", "W", "W"], "positions_angstrom": [[-0.429, -2.452, 5.5], [-0.429, -7.266, 5.5], [-0.697, -4.318, 5.542], [-0.697, -9.132, 5.542], [-6.888, -0.051, 5.764], [-6.888, -4.865, 5.764], [-6.638, -1.911, 5.896], [-6.638, -6.725, 5.896], [-3.347, -2.441, 6.387], [-3.347, -7.255, 6.387], [-3.081, -4.286, 6.429], [-3.081, -9.1, 6.429], [-1.663, -0.01, 6.629], [-1.663, -4.824, 6.629], [-1.699, -1.566, 6.589], [-1.699, -6.38, 6.589], [-6.134, -3.981, 7.226], [-6.134, -8.795, 7.226], [-6.155, -2.438, 7.259], [-6.155, -7.252, 7.259], [-4.726, -1.925, 7.559], [-4.726, -6.739, 7.559], [-4.468, -9.62, 7.633], [-4.468, -4.806, 7.633], [-1.143, -4.382, 8.03], [-1.143, -9.196, 8.03], [-1.027, -2.399, 8.252], [-1.027, -7.213, 8.252], [-7.118, -1.965, 8.376], [-7.118, -6.779, 8.376], [-7.283, -9.622, 8.583], [-7.283, -4.808, 8.583], [-3.927, -2.409, 9.32], [-3.927, -7.223, 9.32], [-4.097, -4.366, 9.508], [-4.097, -9.18, 9.508], [-2.206, -0.006, 9.596], [-2.206, -4.82, 9.596], [-2.061, -1.944, 9.834], [-2.061, -6.758, 9.834], [-6.733, -2.415, 10.225], [-6.733, -7.229, 10.225], [-6.485, -4.346, 10.342], [-6.485, -9.16, 10.342], [-5.052, -0.046, 10.616], [-5.052, -4.86, 10.616], [-5.071, -1.589, 10.638], [-5.071, -6.403, 10.638], [-1.572, -3.999, 11.195], [-1.552, -8.815, 11.186], [-1.583, -2.456, 11.213], [-1.57, -7.272, 11.205], [-0.147, -1.95, 11.485], [-0.14, -6.753, 11.487], [-7.876, -0.027, 11.561], [-7.882, -4.819, 11.589], [-4.571, -4.35, 12.002], [-4.558, -9.162, 11.993], [-4.417, -2.412, 12.238], [-4.407, -7.225, 12.223], [-2.532, -1.955, 12.33], [-2.52, -6.785, 12.322], [-2.69, 0.013, 12.54], [-2.708, -4.833, 12.521], [-7.324, -2.414, 13.228], [-7.3, -7.231, 13.227], [-7.492, -4.357, 13.428], [-7.45, -9.209, 13.367], [-5.563, -9.65, 13.53], [-5.604, -4.81, 13.556], [-5.49, -1.963, 13.86], [-5.491, -6.772, 13.842], [-2.164, -2.406, 14.215], [-2.041, -7.222, 14.161], [-1.91, -4.346, 14.259], [-1.828, -9.137, 14.312], [-0.393, -0.039, 14.522], [-0.473, -4.825, 14.551], [-0.47, -1.579, 14.56], [-0.411, -6.37, 14.619], [-4.99, -4.009, 15.232], [-4.729, -8.83, 15.073], [-4.992, -2.466, 15.236], [-4.783, -7.289, 15.115], [-3.58, -1.951, 15.51], [-3.415, -6.662, 15.262], [-3.119, -0.077, 15.643], [-3.242, -4.795, 15.59], [-7.969, -4.254, 15.899], [-7.763, -9.134, 15.833], [-7.86, -2.384, 16.112], [-7.714, -7.308, 16.109], [-6.002, -1.928, 16.324], [-5.66, -6.881, 16.362], [-6.001, 0.006, 16.237], [-6.252, -4.984, 16.231], [-2.126, -7.971, 18.749], [-4.227, -9.689, 18.771], [-2.82, -5.36, 18.773], [-5.067, -7.091, 18.508], [-7.23, -8.871, 18.751], [-1.342, -10.62, 18.753], [-3.494, -2.725, 18.728], [-5.672, -4.471, 18.86], [0.049, -6.22, 18.836], [-6.345, -1.865, 18.571], [-0.604, -3.606, 18.708], [-0.642, -8.417, 20.923], [-2.807, -10.164, 20.918], [-1.361, -5.79, 20.938], [-3.542, -7.54, 20.908], [-5.715, -9.289, 20.885], [0.101, -1.418, 20.9], [-2.079, -3.156, 20.899], [-4.255, -4.924, 20.929], [-6.427, -6.678, 20.917], [-4.977, -2.274, 20.913], [-7.162, -4.013, 20.928], [-2.084, -7.976, 23.167], [-4.26, -9.727, 23.167], [-2.809, -5.35, 23.167], [-4.985, -7.101, 23.167], [-7.161, -8.852, 23.167], [-1.358, -10.602, 23.167], [-3.534, -2.724, 23.167], [-5.71, -4.475, 23.167], [0.092, -6.226, 23.167], [-6.435, -1.849, 23.167], [-0.633, -3.6, 23.167], [-0.633, -8.414, 25.402], [-2.809, -10.164, 25.402], [-1.358, -5.788, 25.402], [-3.534, -7.539, 25.402], [-5.71, -9.289, 25.402], [0.092, -1.412, 25.402], [-2.084, -3.162, 25.402], [-4.259, -4.913, 25.402], [-6.435, -6.663, 25.402], [-4.985, -2.287, 25.402], [-7.16, -4.037, 25.402]]}, "run_times": ["search of a film's placings with PET-MAD (140 atoms): 91 s on 16 vCPUs (AMD EPYC).", "r²SCAN+rVV10 relaxation of a slab, 5 runs (44 to 140 atoms): 83 to 283 s each on 16 vCPUs (AMD EPYC, Intel Xeon).", "r²SCAN+rVV10 levels of a slab (140 atoms): 58 s on 16 vCPUs (AMD EPYC)."]}